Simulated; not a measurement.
{"title": "The resistivity that dilute Ru adds to CoSi2", "method": "Plane-wave PAW DFT in our DFT code, at 570 eV with a Fermi–Dirac smearing of 0.1 eV. In a small cell of 81 sites, r²SCAN relaxed each defect from one or more shaken starts with no symmetry, and the lowest end was searched for lower electronic and magnetic states in each functional but LAK, which is run without spin, and only where r²SCAN finds no moment. A moment that gains under 0.01 eV is dropped. That form, and up to two within 0.2 eV of it, were then relaxed with their symmetry held in a large cell of 192 sites at the crystal's own lattice, which chose between them. The resistivity is that of a lone defect in the infinite metal, to all orders in the large cell's self-consistent potential (on 4×4×4 k-points), and is averaged over its equivalent sites and orientations. One at.% is one defect for each 100 of the crystal's atoms. PBEsol, RPBE and LAK take the same structure, scaled to their own volume of the crystal. It's the cold, dilute limit, with no phonons, clusters or Kondo effect, and with no spin–orbit coupling unless that is named.", "our tests": "In our r²SCAN tests on about ten symmetric defects in six good metals, a denser mesh or a smearing of 0.04 eV changed the resistivity by at most 2%, and a cell of half the size by at most 4% (or 5% for one very weak scatterer). On 28 impurities' places, about twice as many fresh starts of the same kinds found nothing lower by more than about 0.01 eV, but other kinds of start often did. The functionals' spread is no bound on the error. Every guest between the sites also had a separate search, which began with it in a host atom's place. That found a lower form for about one in twelve, all in compounds, and their records give that form or tell of it. About half of all the guests between the sites also had a wider search in VASP, which led to a form lower than ours for about 4% of them, so some of the rest probably have one too. Where H, B, C, N, O, F, P, S, Cl or Ar stands for a host atom, it was also searched from farther off that site. That found a lower form or pair at about one site in five, as their records say. Other guests had that search only in a few roomy hosts. About 600 of the searched sites also had a wider search in VASP, which led to a still lower form or pair at about 4% of them, so some of the rest probably have one too.", "lab check": "This method passed its lab check on elemental metals. The main method differed from the measured residual resistivities of 67 solutes and vacancies, in 12 elemental metals, by 30% on average, where our limit for passing is 35%. The 6 vacancies were off by a factor of 1.6 on average (5 too high), and the 12 solutes in cobalt by a factor of 1.6 on average (11 too low). The worst was a magnetic solute, too low by a factor of 4.9 in r²SCAN, but within a quarter in three other functionals. The main method differed from 6 less certain values, among them Ru's only two, by a factor of 2.3 on average. We found no measurement for Rh, Ir or a compound.", "host": {"formula": "CoSi2", "structure": "fluorite", "space group": "Fm-3m (225)", "a, b and c in r²SCAN, Å": [5.316, 5.316, 5.316]}, "defects": [{"defect": "Ru between the sites", "the added resistivity in the dilute limit, in µΩ·cm per at.%, as a mean over directions": {"r²SCAN": 9.3, "PBEsol": 9.6, "RPBE": 9.84, "LAK": 8.99}, "the methods' range, as % of their mean": 9, "that resistivity from the small cell, in r²SCAN": {"relaxed": 9.5}, "the relaxed defect, in r²SCAN": {"nearest atoms' distances from it, Å (and those of their sites in the perfect crystal)": ["8 Si at 2.44 (2.30)", "6 Co at 2.63 (2.66)"], "largest move of a host atom, Å": 0.14, "swelling of the crystal at a fixed number of sites, Å³, from the stress": 9.1, "Bader charge, e": -0.81, "host atoms' median Bader charges, e": {"Co": -1.16, "Si": 0.58}}, "search": {"starts": 1}}, {"defect": "Ru on the Co site", "the added resistivity in the dilute limit, in µΩ·cm per at.%, as a mean over directions": {"r²SCAN": 6.05, "PBEsol": 5.72, "RPBE": 5.68, "LAK": 6.36}, "the methods' range, as % of their mean": 11, "that resistivity from the small cell, in r²SCAN": {"relaxed": 6.26, "with the host's atoms left on their sites": 1.67}, "the relaxed defect, in r²SCAN": {"nearest atoms' distances from it, Å (and those of their sites in the perfect crystal)": ["8 Si at 2.41 (2.30)"], "largest move of a host atom, Å": 0.1, "swelling of the crystal at a fixed number of sites, Å³, from the stress": 7.4, "Bader charge, e": -1.61, "host atoms' median Bader charges, e": {"Co": -1.16, "Si": 0.58}}, "search": {"starts": 1}}, {"defect": "Ru on the Si site", "the added resistivity in the dilute limit, in µΩ·cm per at.%, as a mean over directions": {"r²SCAN": 22.8, "PBEsol": 22.8, "RPBE": 23.0, "LAK": 22.7}, "the methods' range, as % of their mean": 1, "that resistivity from the small cell, in r²SCAN": {"relaxed": 22.7, "with the host's atoms left on their sites": 23.4}, "the relaxed defect, in r²SCAN": {"nearest atoms' distances from it, Å (and those of their sites in the perfect crystal)": ["4 Co at 2.30 (2.30)", "6 Si at 2.68 (2.66)"], "largest move of a host atom, Å": 0.02, "swelling of the crystal at a fixed number of sites, Å³, from the stress": 3.3, "Bader charge, e": -0.09, "host atoms' median Bader charges, e": {"Co": -1.16, "Si": 0.58}}, "search": {"starts": 1}}], "where it sits": {"about": "Each place's energy over the lowest one's, in eV, with any host atom that it replaces returned to the crystal. Vibrations are left out, and this doesn't say how much dissolves. The energies depend on the host's chemical potentials, and are given at the two outer bounds, where one of its own point defects costs nothing. A compound that forms a second phase first can stop an eV or more short of either. A functional is left out if those defects lack it, or if in it they would form by themselves. A place that is lowest at both bounds is lowest at any composition, and otherwise these don't settle it.", "at the bound that is rich in Co": {"between the sites": {"r²SCAN": 0.0, "PBEsol": 0.0, "RPBE": 0.0}, "on the Co site": {"r²SCAN": 0.5, "PBEsol": 0.59, "RPBE": 0.48}, "on the Si site": {"r²SCAN": 0.87, "PBEsol": 1.15, "RPBE": 0.79}}, "at the bound that is rich in Si": {"between the sites": {"r²SCAN": 0.44, "PBEsol": 0.27, "RPBE": 0.43}, "on the Co site": {"r²SCAN": 0.0, "PBEsol": 0.0, "RPBE": 0.0}, "on the Si site": {"r²SCAN": 1.78, "PBEsol": 1.84, "RPBE": 1.67}}, "halfway between those": {"between the sites": {"r²SCAN": 0.0, "PBEsol": 0.0, "RPBE": 0.0}, "on the Co site": {"r²SCAN": 0.03, "PBEsol": 0.16, "RPBE": 0.03}, "on the Si site": {"r²SCAN": 1.1, "PBEsol": 1.36, "RPBE": 1.01}}}, "series": ["The resistivity of Ru between the sites in conductors for wiring", "The resistivity of foreign atoms between the sites of CoSi2", "The resistivity of Ru in place of an atom in conductors for wiring", "The resistivity of foreign atoms on the Co site of CoSi2", "The resistivity of foreign atoms on the Si site of CoSi2"], "structures, in r²SCAN": {"crystal": {"primitive vectors, Å": [[0.0, 2.658, 2.658], [2.658, 0.0, 2.658], [2.658, 2.658, 0.0]], "atoms, Å": ["Co 0 0 0", "Si 1.329 1.329 1.329", "Si 3.987 3.987 3.987"], "supercell, in primitive vectors": [[4, 0, 0], [0, 4, 0], [0, 0, 4]]}, "Ru between the sites": {"place in the crystal, Å": [2.658, 2.658, 2.658], "nearest atoms, from there": ["Ru 0 0 0", "Si -1.41 -1.41 -1.41", "Si 1.41 1.41 1.41", "Si 1.41 1.41 -1.41", "Si -1.41 -1.41 1.41", "Si 1.41 -1.41 1.41", "Si -1.41 1.41 -1.41", "Si -1.41 1.41 1.41", "Si 1.41 -1.41 -1.41", "Co 0 0 -2.634", "Co 0 -2.634 0", "Co 2.634 0 0", "Co -2.634 0 0", "Co 0 2.634 0", "Co 0 0 2.634"]}, "Ru on the Co site": {"place in the crystal, Å": [0.0, 0.0, 0.0], "nearest atoms, from there": ["Ru 0 0 0", "Si 1.389 1.389 1.389", "Si -1.389 -1.389 1.389", "Si -1.389 1.389 -1.389", "Si -1.389 1.389 1.389", "Si 1.389 -1.389 -1.389", "Si 1.389 -1.389 1.389", "Si 1.389 1.389 -1.389", "Si -1.389 -1.389 -1.389", "Co 2.676 2.676 0", "Co -2.676 -2.676 0", "Co 2.676 0 2.676", "Co 0 -2.676 2.676", "Co -2.676 0 -2.676", "Co 0 2.676 -2.676", "Co 0 2.676 2.676", "Co -2.676 0 2.676", "Co -2.676 2.676 0", "Co 0 -2.676 -2.676", "Co 2.676 0 -2.676", "Co 2.676 -2.676 0"]}, "Ru on the Si site": {"place in the crystal, Å": [1.329, 1.329, 1.329], "nearest atoms, from there": ["Ru 0 0 0", "Co -1.33 -1.33 -1.33", "Co 1.33 1.33 -1.33", "Co 1.33 -1.33 1.33", "Co -1.33 1.33 1.33", "Si 0 0 2.681", "Si 0 2.681 0", "Si -2.681 0 0", "Si 2.681 0 0", "Si 0 -2.681 0", "Si 0 0 -2.681", "Si 2.674 2.674 -0.009", "Si -2.674 -2.674 -0.009", "Si 2.674 -0.009 2.674", "Si 0.009 -2.674 2.674", "Si -2.674 -0.009 -2.674", "Si 0.009 2.674 -2.674", "Si -0.009 2.674 2.674", "Si -2.674 0.009 2.674", "Si -2.674 2.674 0.009", "Si -0.009 -2.674 -2.674", "Si 2.674 0.009 -2.674", "Si 2.674 -2.674 0.009"]}}, "run_times": ["r²SCAN relaxation of the perfect crystal in our DFT code (3 atoms): 4 s on 8 vCPUs (AMD EPYC).", "r²SCAN relaxations from several starts, without symmetry, in our DFT code, 3 runs (81 to 82 atoms): 687 to 868 s each on 16 vCPUs (AMD EPYC 9755, Intel Xeon).", "r²SCAN search for lower electronic states in our DFT code, 3 runs (81 to 82 atoms): 207 to 293 s each on 16 vCPUs (AMD EPYC 9R45, Intel Xeon, Intel Xeon 6975P-C).", "PBEsol stresses of the perfect crystal, for its volume, in our DFT code (3 atoms): 7 s on 8 vCPUs (AMD EPYC).", "PBEsol search for lower electronic states in our DFT code, 3 runs (81 to 82 atoms): 102 to 164 s each on 16 vCPUs (AMD EPYC, Intel Xeon 6975P-C).", "RPBE stresses of the perfect crystal, for its volume, in our DFT code (3 atoms): 8 s on 8 vCPUs (AMD EPYC).", "RPBE search for lower electronic states in our DFT code, 3 runs (81 to 82 atoms): 137 to 244 s each on 16 vCPUs (AMD EPYC 9755, Intel Xeon, Intel Xeon 6975P-C).", "r²SCAN relaxation in our DFT code, 3 runs (192 to 193 atoms): 41 to 104 s each on 16 vCPUs (AMD EPYC, Intel Xeon, Intel Xeon 6975P-C).", "r²SCAN residual resistivity in our DFT code, 8 runs (81 to 193 atoms): 43 to 647 s each on 16 vCPUs (AMD EPYC, AMD EPYC 9755, Intel Xeon, Intel Xeon 6975P-C).", "PBEsol residual resistivity in our DFT code, 3 runs (192 to 193 atoms): 286 to 334 s each on 16 vCPUs (AMD EPYC 9755, Intel Xeon 6975P-C).", "RPBE residual resistivity in our DFT code, 3 runs (192 to 193 atoms): 132 to 449 s each on 16 vCPUs (AMD EPYC, AMD EPYC 9755, Intel Xeon).", "LAK stresses of the perfect crystal, for its volume, in our DFT code (3 atoms): 12 s on 8 vCPUs (AMD EPYC).", "LAK residual resistivity in our DFT code, 3 runs (192 to 193 atoms): 151 to 393 s each on 16 vCPUs (AMD EPYC 9755, AMD EPYC 9R45).", "r²SCAN single point on the perfect supercell in our DFT code, 2 runs (81 to 192 atoms): 10 to 18 s each on 16 vCPUs (AMD EPYC).", "PBEsol single point on the perfect supercell in our DFT code (192 atoms): 19 s on 16 vCPUs (AMD EPYC).", "RPBE single point on the perfect supercell in our DFT code (192 atoms): 17 s on 16 vCPUs (AMD EPYC).", "r²SCAN stresses of the perfect crystal, for its volume, in our DFT code (3 atoms): 13 s on 8 vCPUs (AMD EPYC)."]}